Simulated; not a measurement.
{"formula": "SrPbCdO4", "space_group": "P2/m", "property": "spin–orbit splittings at the band edges", "method": {"name": "r²SCAN with spin–orbit coupling", "program": "dft", "known_error": "In our tests on 11 semiconductors with no atom heavier than tellurium, r²SCAN's split-off energies were typically 5% under the measured ones (in Carrier and Wei, arXiv:cond-mat/0403409), while its gaps are usually too narrow, and its spin splittings have had only one test against measurement (Sakano et al., arXiv:1205.3005)."}, "notes": ["The bands, and so the gap, were made self-consistent with spin–orbit coupling, with no atom moved.", "The crystal has an inversion, which with time reversal keeps every level twofold, so no band's spins are split.", "Coordinates of k are in the reciprocal axes of the conventional cell.", "The remaining notes are on the crystal's structure and ground state.", "The gap of an oxide of Zn, Cd, In or tetravalent Sn in r²SCAN is often half the real one."], "structure": {"cell": {"a": 5.896, "b": 3.402, "c": 10.119, "beta": 91.16}, "sites": [["Sr", "2m", 0.0698, 0, 0.6869], ["Pb", "1b", 0, 0.5, 0], ["Pb", "1h", 0.5, 0.5, 0.5], ["Cd", "2m", 0.4352, 0, 0.1716], ["O", "2m", 0.234, 0, 0.9485], ["O", "2m", 0.2622, 0, 0.4631], ["O", "2n", 0.1589, 0.5, 0.189], ["O", "2n", 0.3823, 0.5, 0.7027]], "relaxed_in": "r²SCAN", "starting_structure": "a calculated one, made by putting other elements into a structure from the Materials Project or the Crystallography Open Database and relaxing it with the learned potential PET-OMat"}, "values": {"r²SCAN_gap_without_the_coupling_eV": 1.32, "r²SCAN_gap_with_the_coupling_eV": 1.33, "valence_top_at": "near k = (0.23, 0.5, −0.04)", "conduction_bottom_at": "Γ", "valence_spin_splitting_meV": 0, "valence_spin_splitting_coefficient_α_eV_Å": 0, "conduction_spin_splitting_meV": 0, "conduction_spin_splitting_coefficient_α_eV_Å": 0}, "ground_state": {"method": "r²SCAN", "program": "dft", "energy_above_hull_meV_per_atom": 23, "magnetic_order": "none"}, "notes_on_the_results": {"notes": ["Without the coupling, neither edge is a threefold level that lies clear of the other bands, so no split-off energy is given."]}, "run_times": {"this_property": ["r²SCAN+SOC single point with band energies (14 atoms, 48 k-points, with a search for the band edges over many further k-points): 15 s on 16 vCPUs (AMD EPYC)."]}}